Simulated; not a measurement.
{"formula": "La3Co4Ga2", "space_group": "C2/m", "property": "magnetic ground state among collinear orders", "method": {"name": "r²SCAN", "program": "dft", "known_error": "On metals of V to Ni other than oxides and halides in our tests, it told rightly whether a magnet has a net moment or is an antiferromagnet in 82 of 96, made strong magnets' net moments 14% too large on average, and gave moments to 13 of 22 that have no magnetic order. Its competing phases and elements may have used any of our builds. Put on one zero, their energies agreed within 0.13 meV per atom in nine of ten, but about one magnetic run in fifty ended in another state."}, "notes": ["The moments are spins alone, and a site's is that within a sphere whose radius is about 0.4 of its atom's shortest bond.", "A label such as La2 counts that element's sites, in the structure's order.", "r²SCAN puts the magnetic metals Cr, Fe and Co too low in energy beside many of their compounds, so one that has been made can seem unstable, most of all where that element is among its competing phases.", "Plain r²SCAN's moments in the antiferromagnetic metals that we tested were about right where the measured ones are large, but 1 to 2 μB too high where those are about 2 μB or less. Plain r²SCAN also gives moments, small or large, to many metals that have no magnetic order."], "caution": "Some of these results are doubtful; see the notes after them.", "values": {"magnetic_order": "antiferromagnetic", "kind_of_order_is_decided_in_this_method": false, "net_moment_μB_per_formula_unit": 0.0, "site_moments_μB": {"La2": [0.05, -0.05], "Co1": [1.54, -1.54], "Co2": [1.56, -1.56]}, "list_of_orders": [{"order": "parallel spins", "energy_meV_per_magnetic_atom": 0}, {"order": "the ground state's order (spins opposed in none of the Co1–Co1 pairs at 2.41 Å, none of the Co2–Co2 pairs at 2.48 Å, all of the Co1–Co1 pairs at 5.13 Å and all of the Co2–Co2 pairs at 5.59 Å)", "energy_meV_per_magnetic_atom": 1.3}, {"order": "spins opposed in none of the Co1–Co1 pairs at 2.41 Å, half of the Co2–Co2 pairs at 2.48 Å, half of the Co1–Co1 pairs at 5.13 Å and none of the Co2–Co2 pairs at 5.59 Å", "energy_meV_per_magnetic_atom": 52}, {"order": "spins opposed in all of the Co1–Co1 pairs at 2.41 Å, none of the Co2–Co2 pairs at 2.48 Å, none of the Co1–Co1 pairs at 5.13 Å and all of the Co2–Co2 pairs at 5.59 Å", "energy_meV_per_magnetic_atom": 104}]}, "structure": {"cell": {"a": 10.836, "b": 4.254, "c": 7.994, "beta": 100.94}, "sites": [["La", "2a", 0, 0, 0], ["La", "4i", 0.3706, 0, 0.6201], ["Co", "4i", 0.0738, 0, 0.6303], ["Co", "4i", 0.2334, 0, 0.9207], ["Ga", "4i", 0.3375, 0, 0.217]], "relaxed_in": "r²SCAN", "starting_structure": "a calculated one from the Alexandria database"}, "ground_state": {"method": "r²SCAN", "program": "dft", "energy_above_hull_meV_per_atom": 99}, "notes_on_the_results": {"notes": ["By their coarse meshes of k-points, the list's energies can be several meV off.", "The magnetic order is undecided, since the lowest states are too close to rank with confidence. One of them has a net moment of 5.5 μB per formula unit, and the values are for another. Spins are parallel out to 4.99 Å, and opposed in all of the Co1–Co1 pairs at 5.14 Å and in all of the Co1–Co2 pairs at 5.17 Å.", "This is the lowest state found from 28 collinear starts. The list's distances and energies, per Co, are from rougher runs with fewer k-points, on the structure relaxed from parallel spins. With the two compared states relaxed and with the full k-points, this state lies 1.4 meV per Co below parallel spins. The list leaves out further states, from +54 up."]}}